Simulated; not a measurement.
{"formula": "LaCr3(BO3)4", "space_group": "R32", "property": "effective masses", "method": {"name": "r²SCAN+U without spin–orbit coupling or phonons, as the bare bands' conductivity masses, averaged over each edge's carriers at 300 K", "program": "The DFT code and BoltzTraP2 26.3.1"}, "notes": ["A carrier's mass is the harmonic mean over directions.", "The distance to the next band is the least at one k-point, among the states within 0.1 eV of the edge.", "A density-of-states mass is that of one band with both spins which would hold as many carriers.", "The moments are held in their order, which a real crystal may have lost at 300 K. Another order, even of nearly the same energy, can halve or double a heavy mass.", "These masses can depend strongly on the U, and with the same U two codes differed by a quarter in one of our tests. Real carriers in such a crystal may hop as small polarons, which are left out.", "The remaining notes are on the crystal's structure and ground state.", "In our tests on oxides, the gap in r²SCAN with a U missed measured ones by 0.5 eV on average, and was about as often too wide as too narrow.", "r²SCAN+U can choose the wrong magnetic order, or give one to a crystal that really has none."], "caution": "Some of these results are doubtful; see the notes after them.", "values": {"electron_mass_mₑ": 3.7, "electron_masses_by_direction_mₑ": {"in the ab plane": 3.1, "along c": 5.9}, "electron_density_of_states_mass_mₑ": 2.1, "effective_density_of_conduction_states_at_300_K_per_cm3": 7.8e+19, "conduction_bottom_at": "Γ", "distance_to_the_next_conduction_band_of_its_spin_eV": 0.09, "distance_to_the_conduction_bottom_of_the_other_spin_eV": 0.84, "hole_mass_mₑ": 3.7, "hole_masses_by_direction_mₑ": {"in the ab plane": 3.8, "along c": 3.5}, "hole_density_of_states_mass_mₑ": 3.8, "effective_density_of_valence_states_at_300_K_per_cm3": 1.9e+20, "valence_top_at": "Γ", "distance_to_the_next_valence_band_of_its_spin_eV": 0.09, "distance_to_the_valence_top_of_the_other_spin_eV": 0.73}, "structure": {"cell": {"a": 9.561, "c": 7.587}, "sites": [["La", "3a", 0, 0, 0], ["Cr", "9d", 0.5567, 0, 0], ["B", "3b", 0, 0, 0.5], ["B", "9e", 0.4405, 0, 0.5], ["O", "9e", 0.586, 0, 0.5], ["O", "9e", 0.8552, 0, 0.5], ["O", "18f", 0.0308, 0.2197, 0.1887]], "relaxed_in": "r²SCAN+U (U = 1 eV on Cr)", "starting_structure": "a calculated one from the Alexandria database"}, "ground_state": {"method": "r²SCAN+U", "program": "dft", "energy_above_hull_meV_per_atom": 8, "magnetic_order": "ferromagnetic", "kind_of_order_is_decided_in_this_method": false}, "notes_on_the_results": {"notes": ["The remaining notes are on the crystal's structure and ground state.", "The magnetic order is undecided, since the lowest states are too close to rank with confidence.", "The gap depends on the order: in r²SCAN+U and on the same k-points, another state, with a net moment of 3.0 μB per formula unit, has a gap that is 0.26 eV wider."], "on_the_method": {"known_error": "We have no test on magnets or on bands as narrow as its electrons' and holes', whose masses depend strongly on the functional and the U, and whose real carriers often hop as small polarons."}}, "run_times": {"this_property": ["r²SCAN+U single point with band energies, 4 runs (20 atoms, 256 k-points, spin-polarised): from 23 s (bands at 44 k-points) to 82 s (bands at 320 k-points) on 16 vCPUs (AMD EPYC), summing to 3.3 min.", "BoltzTraP2, band interpolation and Boltzmann transport (20 atoms, 9 bands, 225 irreducible k-points): 8 s on 4 vCPUs (Intel Xeon).", "Together these used 53 vCPU-minutes."]}}